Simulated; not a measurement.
{"formula": "AsI3", "space_group": "R-3", "property": "relaxed structure and ground state", "method": {"name": "r²SCAN", "program": "VASP 6.6.1", "in_general": "The crystal is relaxed with density functional theory in VASP, a plane-wave PAW code, using r²SCAN, a meta-GGA functional, with spin. DFT starts from a learned potential's guess (PET-MAD or PET-OMat) where that lies near the starting structure, and from the starting structure too where the guess goes far. A few collinear magnetic orders are tried wherever a moment survives, and the relaxation keeps the starting symmetry unless such an order lowers it. All this is at 0 K, for perfectly ordered crystals, without zero-point energy, spin–orbit coupling, a Hubbard U or long-range dispersion forces. VASP gives the energies, forces and stresses, and our own optimiser moves the atoms and the cell, with the stress corrected for the finite cutoff.", "caveats": ["Spin–orbit coupling, which is left out, may narrow this gap. In our tests on 207 iodides, pooled over methods from PBE and r²SCAN to hybrids and G₀W₀, it took 0.2 eV off the gap in the median, and up to 0.5."]}, "values": {"volume_Å3_per_atom": 42.74, "density_g_per_cm3": 4.43, "formation_energy_eV_per_atom": -0.212, "cohesive_energy_eV_per_atom": 1.86, "band_gap_eV": 2.43, "least_direct_gap_eV": 2.51, "magnetic_order": "none"}, "structure": {"cell": {"a": 7.368, "c": 21.817}, "sites": [["As", "6c", 0, 0, 0.1925], ["I", "18f", 0.0062, 0.3169, 0.7505]], "relaxed_in": "r²SCAN", "starting_structure": "a measured one from the Crystallography Open Database", "before_relaxation": {"space_group": "R-3", "cell": {"a": 7.208, "c": 21.436}, "sites": [["As", "6c", 0, 0, 0.1985], ["I", "18f", 0, 0.3182, 0.7489]]}}, "measured": ["Measured at an unlisted temperature: a = 7.208 Å and c = 21.436 Å (Trotter, Zeitschrift für Kristallographie 121, 81, 1965; COD 9008097). The relaxed volume is 6.3% larger. In the measured cell, the relaxed fractional coordinates put every atom within 0.13 Å of its measured place."], "notes_on_the_results": {"notes": ["Relaxed AsI₃: space group R-3, 8 atoms in the primitive cell, 42.74 Å³ per atom, 4.43 g/cm³", "Neighbours: As has 3 I at 2.63 Å [AsI₃ trigonal pyramid]. I has 1 As at 2.63 Å.", "The strongest bonds, judged by their lengths, form separate AsI₃ groups, and the shortest contact between those is As–I at 3.44 Å.", "Formation energy: −0.212 eV per atom, from black As (space group Cmce, not its usual form) and solid I₂ (space group Cmce).", "Cohesive energy: 1.86 eV per atom, from free atoms. The elements' own are As 2.86, I 1.25. These all leave out spin–orbit coupling, which usually lowers a free atom's energy more than a bound one's, and so would probably lower the crystal's cohesive energy by up to about 0.24 eV per atom.", "Magnetism: no moments survive from a start with parallel spins.", "Band gap (r²SCAN): 2.43 eV, indirect, from a point near k = (0.14, −0.1, 1.17) to Γ. The least direct gap is 2.51 eV, at a point near k = (0, 0, 0.92). Spin–orbit coupling, which is left out, may narrow this gap. In our tests on 207 iodides, pooled over methods from PBE and r²SCAN to hybrids and G₀W₀, it took 0.2 eV off the gap in the median, and up to 0.5. Here k is in the reciprocal axes of the conventional cell."]}, "run_times": {"this_calculation": ["VASP, r²SCAN single point (8 atoms, 16 k-points, spin-polarised, light settings): 50 s on 4 vCPUs (AMD EPYC).", "The learned potential PET-OMat, finite-difference Hessian to precondition DFT's relaxation, 2 runs (8 atoms): 12 to 13 s each on 4 vCPUs (AMD EPYC).", "VASP, r²SCAN relaxation (8 atoms, 16 k-points, 6 steps): 3.2 min on 4 vCPUs (AMD EPYC).", "VASP, r²SCAN relaxation (8 atoms, 4×4×4 k-mesh, 3 steps): 3.4 min on 16 vCPUs (AMD EPYC).", "VASP, r²SCAN single point with band energies (8 atoms, 3×3×3 k-mesh, bands at 75 k-points): 7.8 min on 4 vCPUs (AMD EPYC).", "Together these used 1.7 vCPU-hours."]}}